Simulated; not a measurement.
{"formula": "CdPtGeO5", "space_group": "C2/c", "property": "point defect", "of": {"defect": "Al on Ge's site"}, "method": {"name": "HSE06 supercell at one k-point, with the atoms held where r²SCAN left them after a search in PBEsol, and corrected for its size", "program": "VASP 6.6.1, with our DFT code for the band gap and the permittivities, and pydefect 0.10.1 for the correction"}, "notes": ["Charges from +1 to −1 were calculated, in a supercell of 80 atoms whose images lie 10.1 Å apart. There, at one mean-value k-point, away from Γ, VASP relaxed eight defect structures with PBEsol, and then, with r²SCAN, the best at each charge that the defect held. A relaxation stops, often at its first step in the second functional, once it is predicted to gain under 4 meV more in the first or 8 meV in the second, and that gain is counted. One that runs out of steps may have up to 50 meV left. The size correction (after Kumagai and Oba) uses a static permittivity of 9.5 to 16.1 by axis.", "Only the nearest neighbours are listed, so longer bonds may be left out.", "The remaining notes are on the crystal's structure and ground state.", "The gap of an oxide of Zn, Cd, In or tetravalent Sn in r²SCAN is often half the real one."], "caution": "Some of these results are doubtful; see the notes after them.", "values": {"host_band_gap_eV": 2.36, "stable_charges": [0, -1], "transition_levels": [{"charges": "0/-1", "above_valence_band_eV": null, "below_conduction_band_eV": null}]}, "structure": {"cell": {"a": 6.69, "b": 8.858, "c": 7.206, "beta": 114.86}, "sites": [["Cd", "4e", 0, 0.3355, 0.25], ["Pt", "4a", 0, 0, 0], ["Ge", "4e", 0, 0.6848, 0.25], ["O", "4e", 0, 0.0933, 0.25], ["O", "8f", 0.1149, 0.2054, 0.6159], ["O", "8f", 0.1835, 0.4458, 0.9252]], "relaxed_in": "r²SCAN", "starting_structure": "a calculated one from the Alexandria database"}, "ground_state": {"method": "r²SCAN", "program": "our DFT code", "energy_above_hull_meV_per_atom": 38, "magnetic_order": "none"}, "notes_on_the_results": {"notes": ["VASP then ran HSE06 on two of the defect's structures and on the perfect cell, with the atoms held. Those are the states that were stable in r²SCAN or might become so, and the hybrid hasn't tested any other charge. The valence-band top is the perfect cell's highest level, moved by r²SCAN's step from its k-point to the true top, and the gap of 2.4 eV is HSE06's by our DFT code. These values leave out spin–orbit coupling, which widens the ground state's gap by 0.07 eV.", "A carrier is widely spread in the hybrid. In so small a cell its exchange with itself and the size correction then make its level too deep, so that isn't settled. In our tests such acceptors came out 0.15 to 0.35 eV deeper than measured.", "As the Fermi level rises through the gap, the defect's charge goes from 0 to −1. (0/−1) isn't settled, and came out 0.31 eV above the valence-band top and 2.05 eV below the conduction-band bottom. No positive state was found to be stable in the gap.", "Counting from the valence-band top, the study from r²SCAN's energies, in the same gap, has (0/−1) shallow, about 0.16 eV from the valence-band top by a hydrogen-like model.", "At a charge of −1, it has 4 O at 1.75 Å, where Ge had 4 O at 1.77 Å. At a charge of 0, with one unpaired electron, it has 4 O at 1.75 Å, where Ge had 4 O at 1.77 Å.", "At a charge of 0 a carrier has a wide orbital, which in so small a cell gains up to 0.14 eV too much by exchange with itself, so it may be bound that much less."], "on_the_method": {"known_error": "Only two deep acceptors' levels were checked, which were 0.06 and 0.13 eV deeper than measured."}}, "run_times": {"this_property": ["Our DFT code, r²SCAN single point (16 atoms, 48 k-points): 11 s on 4 vCPUs (Intel Xeon).", "Our DFT code, HSE06 single point with band energies (16 atoms, 84 k-points, bands at 4 k-points): 83 s on 16 vCPUs (AMD EPYC).", "Our DFT code, r²SCAN single point with band energies (16 atoms, 120 k-points, bands at 4 k-points): 18 s on 4 vCPUs (Intel Xeon).", "Our DFT code, r²SCAN DFPT Γ-point phonons, permittivity and Born charges with their ground state (16 atoms, 144 k-points, further k-points of its own for the field's response): 2.0 min on 16 vCPUs (AMD EPYC).", "pydefect, finite-size charge corrections, 8 runs: 2 to 3 s each on 4 vCPUs, summing to 19 s.", "Its runs, timed or not, include those on the perfect crystal, and the semilocal search for the defect's structures."]}}